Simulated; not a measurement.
{"formula": "ZnSiO3", "space_group": "C2/c", "property": "Seebeck coefficient against doping and temperature", "of": {"carriers": "holes"}, "method": {"name": "Boltzmann equation at a constant relaxation time, on HSE06's bands with spin–orbit coupling, as our own script fitted them to its levels and r²SCAN's", "program": "The DFT code and BoltzTraP2 26.3.1", "known_error": "In our only tests with gaps over 1 eV in r²SCAN, on three oxides and TiCoSb, whose gaps reach 2.2 eV, it fell short of all 14 measured coefficients, typically by a third."}, "notes": ["BoltzTraP2 interpolated the bands from 153 k-points that symmetry leaves distinct, and misses further points near the edges by about 4 meV.", "Each mass is that of one parabolic band with as many holes and the same conductivity or Seebeck coefficient.", "The values without an axis are for grains of all orientations side by side. In so low a symmetry the axes are the conductivity's principal ones, which are found anew at each doping and temperature.", "While one sign of carrier conducts, the coefficient depends on how the relaxation time changes with energy, and not on its length. The second set of values has scattering in proportion to the density of states, which in doped crystals missed measurements by more, nearly always falling short, and sometimes had the wrong sign.", "Doping only moves the Fermi level in the static crystal's bands, which is crude at 10²¹ per cm³. Phonon drag and polarons are left out, and whether the crystal can be so doped or so heated isn't calculated.", "The remaining notes are on the crystal's structure and ground state.", "The measured crystal that matches it was made under high pressure, and may be only metastable at normal pressure.", "The gap in r²SCAN is typically 20 to 30% too narrow, by our tests."], "caution": "Some of these results are doubtful; see the notes after them.", "structure": {"cell": {"a": 9.8, "b": 9.205, "c": 5.294, "beta": 111.73}, "sites": [["Zn", "4e", 0, 0.109, 0.25], ["Zn", "4e", 0, 0.7661, 0.25], ["Si", "8f", 0.1976, 0.4154, 0.2334], ["O", "8f", 0.1207, 0.2606, 0.1253], ["O", "8f", 0.1231, 0.0865, 0.644], ["O", "8f", 0.1448, 0.4735, 0.4737]], "relaxed_in": "r²SCAN", "starting_structure": "a measured one from the Crystallography Open Database"}, "values": {"net_doping_per_cm3": [1e+18, 1e+19, 1e+20, 1e+21], "seebeck_coefficient_microvolt_per_K": {"300 K": [702, 505, 314, 155], "600 K": [817, 618, 421, 230], "900 K": [864, 666, 468, 272]}, "seebeck_coefficient_with_scattering_by_density_of_states_microvolt_per_K": {"300 K": [584, 386, 194, 38], "600 K": [718, 520, 323, 140], "900 K": [792, 594, 396, 206]}, "seebeck_coefficient_by_axis_microvolt_per_K": {"best conducting": {"300 K": [687, 489, 298, 139], "600 K": [820, 622, 424, 232], "900 K": [860, 662, 464, 266]}, "second": {"300 K": [703, 506, 317, 164], "600 K": [802, 604, 407, 217], "900 K": [857, 659, 461, 266]}, "third": {"300 K": [732, 534, 340, 167], "600 K": [833, 634, 437, 245], "900 K": [880, 682, 484, 288]}}, "conductivity_over_relaxation_time_1e18_per_ohm_m_s": {"300 K": [0.0077, 0.076, 0.74, 5.8], "600 K": [0.0042, 0.042, 0.41, 3.7], "900 K": [0.003, 0.03, 0.3, 2.8]}, "conductivity_over_relaxation_time_by_axis_1e18_per_ohm_m_s": {"best conducting": {"300 K": [0.0097, 0.096, 0.92, 6.7], "600 K": [0.0047, 0.047, 0.47, 4.3], "900 K": [0.0034, 0.034, 0.34, 3.2]}, "second": {"300 K": [0.0084, 0.084, 0.81, 6.5], "600 K": [0.0046, 0.046, 0.45, 4.0], "900 K": [0.0032, 0.031, 0.31, 2.9]}, "third": {"300 K": [0.0049, 0.049, 0.49, 4.1], "600 K": [0.0032, 0.032, 0.31, 2.9], "900 K": [0.0025, 0.025, 0.24, 2.3]}}, "fermi_level_below_the_valence_band_top_eV": {"300 K": [-0.14, -0.08, -0.02, 0.05], "600 K": [-0.37, -0.25, -0.13, 0.0], "900 K": [-0.61, -0.44, -0.26, -0.07]}, "conductivity_mass_in_electron_masses": {"300 K": [3.7, 3.7, 3.8, 4.9], "600 K": [6.8, 6.8, 6.8, 7.5], "900 K": [9.4, 9.4, 9.4, 10]}, "seebeck_mass_in_electron_masses": {"300 K": [5.0, 5.1, 5.3, 6.4], "600 K": [6.1, 6.1, 6.1, 6.2], "900 K": [5.9, 5.9, 5.9, 5.8]}, "highest_power_factor_over_relaxation_time_1e10_W_per_m_K2_s": {"300 K": 14, "600 K": 20, "900 K": 21}, "doping_at_that_power_factor_per_cm3": {"300 K": 1e+21, "600 K": 1e+21, "900 K": 1e+21}, "seebeck_coefficient_at_that_power_factor_microvolt_per_K": {"300 K": 155, "600 K": 230, "900 K": 272}, "gap_of_these_bands_eV": 5.54}, "ground_state": {"method": "r²SCAN", "program": "dft", "energy_above_hull_meV_per_atom": 28, "magnetic_order": "none"}, "notes_on_the_results": {"notes": ["The bands are r²SCAN's, corrected by a fit to HSE06's own levels at 50 k-points. Near the edges the fit misses a point that is left out of it by about 8 meV, on average.", "The bands have a gap of 5.54 eV, against a gap of 4.21 eV in r²SCAN with spin–orbit coupling.", "Within 0.3 eV of their top, the valence bands have maxima at the zone-boundary point k = (0, 1, 0) (one valley), at a point near k = (0.42, 0.65, −0.36) (4 valleys, 0.06 eV lower), at the zone-boundary point k = (0, 0, 0.5) (one valley, 0.12 eV lower), at the zone-boundary point k = (0, 1, 0) (one valley, 0.15 eV lower) and further off at other points. Here k is in the reciprocal axes of the conventional cell. Valleys with a barrier of under 15 meV between them count as one.", "The highest power factor is sought among the dopings of 10¹⁷ to 10²¹ per cm³ that give the coefficient the carriers' own sign, and leave the Fermi level within 0.5 eV of the gap. At 300, 600 and 900 K it is still rising at one of those limits."]}, "run_times": {"this_property": ["r²SCAN+SOC single point with band energies, 5 runs (20 atoms, 45 k-points): from 41 s (bands at 8 k-points) to 1.7 min (bands at 100 k-points) on 16 vCPUs (AMD EPYC), summing to 5.9 min.", "Gaussian-process model of a hybrid's correction to the bands, 4 runs: 2 s each on 4 vCPUs (AMD EPYC), summing to 8 s.", "HSE06+SOC single point with band energies, 3 runs (20 atoms, 18 k-points, light settings): from 8.8 min (bands at 12 k-points) to 16 min (bands at 18 k-points) on 16 vCPUs (AMD EPYC), summing to 36 min.", "BoltzTraP2, band interpolation and Boltzmann transport (20 atoms, 12 bands, 153 irreducible k-points): 5 s on 4 vCPUs (AMD EPYC).", "BoltzTraP2, band interpolation and search for valleys (20 atoms, 12 bands, 153 irreducible k-points): 2 s on 4 vCPUs (AMD EPYC).", "Together these used 11 vCPU-hours."]}}